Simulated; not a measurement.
{"formula": "Ti2Ru", "space_group": "I4/mmm", "property": "electric field gradients and quadrupole couplings", "method": {"name": "r²SCAN", "program": "dft", "known_error": "In our tests on 74 crystals, 83 quadrupole couplings of various elements lay typically 10% from the measured ones, and within 25% four times in five, though small ones can be far off."}, "notes": ["The gradients are for atoms at rest. Vzz is the tensor's principal value of largest size. A coupling is the size of eQVzz/h, for the isotope's tabulated quadrupole moment Q (Stone, IAEA, INDC(NDS)-0833, 2021)."], "caution": "Some of these results are doubtful; see the notes after them.", "values": {"sites": {"Ti": {"Vzz_1e21_V_per_m2": 0.84, "asymmetry": 0.0, "Vzz_axis": "along c", "isotope": "49Ti", "quadrupole_coupling_size_MHz": 5.02, "highest_NQR_line_MHz": 1.08}, "Ru": {"Vzz_1e21_V_per_m2": -0.46, "asymmetry": 0.0, "isotope": "101Ru", "quadrupole_coupling_size_MHz": 5.12, "highest_NQR_line_MHz": 1.54}}}, "structure": {"cell": {"a": 3.076, "c": 9.623}, "sites": [["Ti", "4e", 0, 0, 0.344], ["Ru", "2a", 0, 0, 0]], "relaxed_in": "r²SCAN", "starting_structure": "a calculated one, made by putting other elements into a structure from the Materials Project or the Crystallography Open Database and relaxing it with the learned potential PET-OMat"}, "ground_state": {"method": "r²SCAN", "program": "dft", "energy_above_hull_meV_per_atom": 19, "magnetic_order": "none"}, "notes_on_the_results": {"notes": ["At Ru, a coarser mesh of k-points may change the gradient by up to a quarter, or by 0.04 × 10²¹ V/m² where it is small.", "The remaining notes are on the crystal's structure and ground state.", "Another structure of this formula, one from OQMD in space group Cmcm, lies 18 meV per atom below the crystal."]}, "run_times": {"this_property": ["r²SCAN single point with electric field gradients (3 atoms, 23,328 k-points): 12 s on 16 vCPUs (AMD EPYC).", "r²SCAN single point with electric field gradients (3 atoms, 9,000 k-points): 15 s on 4 vCPUs (AMD EPYC).", "Together these used 4.2 vCPU-minutes."]}}